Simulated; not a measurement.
{"formula": "BaCa2O3", "space_group": "P-3m1", "property": "electric field gradients and quadrupole couplings", "method": {"name": "r²SCAN", "program": "dft", "known_error": "In our tests on 74 crystals, 83 quadrupole couplings of various elements lay typically 10% from the measured ones, and within 25% four times in five, though small ones can be far off."}, "notes": ["The gradients are for atoms at rest. Vzz is the tensor's principal value of largest size. A coupling is the size of eQVzz/h, for the isotope's tabulated quadrupole moment Q (Stone, IAEA, INDC(NDS)-0833, 2021). A site's number counts its element's sites in the structure's order.", "The remaining notes are on the crystal's structure and ground state.", "The gap in r²SCAN is typically 20 to 30% too narrow, by our tests."], "values": {"sites": {"Ba": {"Vzz_1e21_V_per_m2": -20.8, "asymmetry": 0.0, "isotope": "137Ba", "quadrupole_coupling_size_MHz": 119, "highest_NQR_line_MHz": 59.3}, "Ca": {"Vzz_1e21_V_per_m2": 1.34, "asymmetry": 0.0, "isotope": "43Ca", "quadrupole_coupling_size_MHz": 1.32, "highest_NQR_line_MHz": 0.284}, "O1": {"Vzz_1e21_V_per_m2": -0.74, "asymmetry": 0.0, "Vzz_axis": "along c", "isotope": "17O", "quadrupole_coupling_size_MHz": 0.456, "highest_NQR_line_MHz": 0.137}, "O2": {"Vzz_1e21_V_per_m2": -0.044, "asymmetry": 0.0, "Vzz_axis": "along c", "isotope": "17O", "quadrupole_coupling_size_MHz": 0.027, "highest_NQR_line_MHz": 0.008}}}, "structure": {"cell": {"a": 3.546, "c": 8.839}, "sites": [["Ba", "1a", 0, 0, 0], ["Ca", "2d", "1/3", "2/3", 0.3474], ["O", "1b", 0, 0, 0.5], ["O", "2d", "1/3", "2/3", 0.8047]], "relaxed_in": "r²SCAN", "starting_structure": "a calculated one from the Open Quantum Materials Database"}, "ground_state": {"method": "r²SCAN", "program": "dft", "energy_above_hull_meV_per_atom": 88, "magnetic_order": "none"}, "notes_on_the_results": {"notes": ["By Löwdin's projections, O1's p orbital along the axis of Vzz holds 1.70 electrons, and the two across it 1.69 each on average; O2's p orbital along the axis of Vzz holds 1.68 electrons, and the two across it 1.68 each on average. These counts move charge from anions to cations, so they compare only between sites with like neighbours, and to about 0.03 electron. In our tests an imbalance of under 0.2 electron followed the gradient poorly."]}, "run_times": {"this_property": ["r²SCAN single point with electric field gradients (6 atoms, 540 k-points): 5 s on 4 vCPUs (AMD EPYC).", "r²SCAN single point (6 atoms, 540 k-points): 6 s on 4 vCPUs (AMD EPYC).", "Together these used 44 vCPU-seconds."]}}